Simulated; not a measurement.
{"formula": "Sr3Ni4Cu2P6", "space_group": "Immm", "property": "optical response and colour of a metal", "method": {"name": "r²SCAN", "program": "dft", "known_error": "In our tests on 21 metals, its reflectance near 633 nm missed the measured one by 4 percentage points in the median, but by 19 to 28 in copper, TiN and AuAl₂, and in an earlier test by 38 in VN."}, "notes": ["The spectrum is that of independent particles, without local fields or spin–orbit coupling. The free electrons' damping isn't calculated, but taken as 0.1 eV. The transitions between bands are smeared by 0.1 eV, and their lifetimes, which would smooth peaks and dips, are left out.", "A reflectance is a flat surface's at normal incidence, and the colour is that of its mirror reflection in daylight. They and ε are means over polarisations. The film is free-standing and has that mean ε, and the sunlight is AM1.5G. The sphere is far smaller than the wavelength, and a value for a range is a mean over photon energy.", "The lowest plasmon is taken as the first energy at which ε₁ rises through zero with an ε₂ under 2, or under 5 if that zero is sharp. The strongest peak of energy loss can lie far higher. Over 8 eV ε₁ often grazes zero, so the plasmon can be many eV wide, and another zero could have counted. Its energy hasn't been tested against measurement."], "values": {"unscreened_plasma_energy_of_free_electrons_eV": 3.81, "least_unscreened_plasma_energy_over_polarisations_eV": 2.95, "polarisation_of_plasmon_and_onset": "along a", "lowest_plasmon_eV": 16.3, "interband_onset_eV": null, "reflectance_percent": {"450 nm": 32, "550 nm": 38, "633 nm": 43, "650 nm": 44}, "permittivity_at_633_nm": {"ε1": -1.6, "ε2": 7.9}, "interband_ε2": {"0.5 eV": 74, "0.75 eV": 40, "1 eV": 20, "1.25 eV": 13, "1.5 eV": 9.7, "2 eV": 7.6, "3 eV": 6.1, "5 eV": 7.0}, "plasmonic_quality_−ε1/ε2_at_633_nm": 0.21, "colour_CIELAB": {"L*": 69, "a*": 1, "b*": 9, "C*": 9}, "sunlight_absorbed_by_an_opaque_piece_percent": 45, "daylight_through_a_10_nm_film_percent": 51, "width_of_hyperbolic_range_eV": 0.0, "absorption_of_a_small_sphere_in_water_um2_per_um3": {"400 to 700 nm": 27, "700 to 1350 nm": 10}, "mean_interband_ε2_from_800_to_2500_nm": 27}, "structure": {"cell": {"a": 3.938, "b": 10.653, "c": 11.857}, "sites": [["Sr", "2a", 0, 0, 0], ["Sr", "4i", 0, 0, 0.3161], ["Ni", "8l", 0, 0.2615, 0.1559], ["Cu", "4h", 0, 0.2314, 0.5], ["P", "4g", 0, 0.39, 0], ["P", "8l", 0, 0.3412, 0.332]], "relaxed_in": "r²SCAN", "starting_structure": "a calculated one, made by putting other elements into a structure from the Materials Project or the Crystallography Open Database and relaxing it with the learned potential PET-OMat"}, "ground_state": {"method": "r²SCAN", "program": "dft", "energy_above_hull_meV_per_atom": 45, "magnetic_order": "none"}, "notes_on_the_results": {"notes": ["The free electrons' plasma energy is 3.81 eV (4.7 along a, 3.5 along b and 2.9 along c). The plasmon is given for light polarised along a, where the crystal conducts best. That polarisation's ε₁ first rises through zero at 1.87 eV, but with an ε₂ of 7.3 that is too damped to count as a plasmon. The lowest zero that is sharp, or has little loss, is the plasmon at 16.30 eV.", "Up to 8 eV, the mean ε₂ of the transitions between bands has a local peak of 8.6 at 4.0 eV. For light polarised along a, the ε₂ of the transitions between bands is already over 1 at 0.3 eV, the lowest energy that is looked at, so no onset is given. A clear window, in which it stays under 1 just above the plasmon, is looked for only where the plasmon lies under 5 eV.", "At 633 nm, by axis, ε is 0.34 + 7.8i along a, −5.3 + 8.9i along b and 0.02 + 7.0i along c. Depending on the polarisation, it reflects 37% along a, 56% along b and 36% along c, a contrast of 20 points.", "Between 0.5 and 5 eV, a small sphere of it in water absorbs with its most prominent peak at 2.52 eV, where its cross-section for each volume is 31 μm² per μm³ and ε is −2.1 + 5.1i for the polarisation that absorbs most. By 5 eV that cross-section has risen further, to 55. The sphere's plasmon needs ε₁ near −3.5 and a small ε₂.", "From 1.87 eV to 2.85 eV, ε₁ is negative for one polarisation and positive for another, and that is the widest of several such stretches. But to count as hyperbolic it has to be larger in size than ε₂ in both, and no such range is 0.05 eV wide. Within that stretch it comes nearest at 2.28 eV, where ε is 1.6 + 7.2i along a, −3.7 + 6.7i along b and 3.3 + 7.0i along c."]}, "run_times": {"this_property": ["r²SCAN single point with independent-particle optics (15 atoms, 288 k-points, 144-point k-mesh for the optics, 197 bands, k·p interpolation between the k-points): 49 s on 16 vCPUs (AMD EPYC)."]}}